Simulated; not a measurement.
{"formula": "Ag3Ni3PdO8", "space_group": "C2/m", "property": "electric field gradients and quadrupole couplings", "method": {"name": "r²SCAN+U (U = 2.4 eV on Ni)", "program": "our DFT code", "known_error": "In our tests on 74 crystals, none a known magnet or with a U, 83 quadrupole couplings lay typically 10% from the measured ones, but small ones can be far off, and in four salts with nearly degenerate d orbitals Fe's Mössbauer splittings were mostly 1.6 to 3 times too large."}, "notes": ["The gradients are for atoms at rest. Vzz is the tensor's principal value of largest size. A coupling is the size of eQVzz/h, for the isotope's tabulated quadrupole moment Q (Stone, IAEA, INDC(NDS)-0833, 2021). A site's number counts its element's sites in the structure's order.", "The gradients are those of the magnetic state, whose order, uneven filling of the orbitals or slight distortion can give a site a gradient or an asymmetry that the structure's symmetry forbids. Where it makes a site's atoms differ, the largest is given. An NQR line leaves out the hyperfine field of that order, which would split it.", "The remaining notes are on the crystal's structure and ground state.", "r²SCAN+U can choose the wrong magnetic order, or give one to a crystal that really has none."], "caution": "Some of these results are doubtful; see the notes after them.", "structure": {"cell": {"a": 10.426, "b": 5.776, "c": 7.438, "beta": 124.23}, "sites": [["Ag", "2a", 0, 0, 0], ["Ag", "4e", 0.25, 0.25, 0], ["Ni", "2c", 0, 0, 0.5], ["Ni", "4f", 0.25, 0.25, 0.5], ["Pd", "2d", 0, 0.5, 0.5], ["O", "4i", 0.1106, 0, 0.3386], ["O", "4i", 0.3924, 0, 0.652], ["O", "8j", 0.1454, 0.2417, 0.6701]], "relaxed_in": "r²SCAN+U (U = 2.4 eV on Ni)", "starting_structure": "a calculated one from the Alexandria database"}, "values": {"sites": {"Ag1": {"Vzz_1e21_V_per_m2": -16.4, "asymmetry": 0.07}, "Ag2": {"Vzz_1e21_V_per_m2": -17.7, "asymmetry": 0.11}, "Ni1": {"Vzz_1e21_V_per_m2": -1.68, "asymmetry": 0.37, "isotope": "61Ni", "quadrupole_coupling_size_MHz": 6.57, "highest_NQR_line_MHz": 3.36}, "Ni2": {"Vzz_1e21_V_per_m2": -3.39, "asymmetry": 0.39, "isotope": "61Ni", "quadrupole_coupling_size_MHz": 13.3, "highest_NQR_line_MHz": 6.82}, "Pd": {"Vzz_1e21_V_per_m2": null}, "O1": {"Vzz_1e21_V_per_m2": -4.48, "asymmetry": 0.5, "Vzz_axis": "at 74° to its shortest bond (to Ni)", "isotope": "17O", "quadrupole_coupling_size_MHz": 2.77, "highest_NQR_line_MHz": 0.797}, "O2": {"Vzz_1e21_V_per_m2": 4.92, "asymmetry": 0.76, "Vzz_axis": "at 70° to its shortest bond (to Ni)", "isotope": "17O", "quadrupole_coupling_size_MHz": 3.05, "highest_NQR_line_MHz": 0.839}, "O3": {"Vzz_1e21_V_per_m2": -6.38, "asymmetry": 0.75, "Vzz_axis": "at 65° to its shortest bond (to Ni)", "isotope": "17O", "quadrupole_coupling_size_MHz": 3.95, "highest_NQR_line_MHz": 1.09}}}, "ground_state": {"method": "r²SCAN+U", "program": "our DFT code", "energy_above_hull_meV_per_atom": 36, "magnetic_order": "ferrimagnetic", "kind_of_order_is_decided_in_this_method": false}, "notes_on_the_results": {"notes": ["In 10²¹ V/m², Vzz comes out as −1.92 (asymmetry 0.64) at Pd. That isn't given as a value, since it's what is left of large parts that cancel, on which our codes have disagreed.", "By Löwdin's projections, O1's p orbital along the axis of Vzz holds 1.75 electrons, and the two across it 1.64 each on average; O2's p orbital along the axis of Vzz holds 1.55 electrons, and the two across it 1.68 each on average; O3's p orbital along the axis of Vzz holds 1.78 electrons, and the two across it 1.62 each on average. These counts move charge from anions to cations, so they compare only between sites with like neighbours, and to about 0.03 electron. In our tests an imbalance of under 0.2 electron followed the gradient poorly.", "The gradient at Ni1 and Ni2 is less sure than the known error says. In our repeats of gradients over 0.3 × 10²¹ V/m² that passed our other checks, our DFT code's and VASP's sizes differed by over a quarter at 17 of 48 sites of Ni and 12 of 44 of Ir, against 4% of all others.", "At Ag1, Ag2, Ni1 and Ni2, a coarser mesh of k-points may change the gradient by up to a quarter, or by 0.04 × 10²¹ V/m² where it is small.", "The remaining notes are on the crystal's structure and ground state.", "The magnetic order is undecided, since the lowest states are too close to rank with confidence.", "The electrons with a U may settle in several states, and this is the lowest that a search found in this cell.", "The crystal comes out as a metal with its U, which suits insulators: a U favours moments, and an order of charges or orbitals that would open a gap can be missed."]}, "run_times": {"this_property": ["Our DFT code, r²SCAN+U single point with electric field gradients, 2 runs (15 atoms, spin-polarised): 74 s (480 k-points) and 2.4 min (1,008 k-points) on 16 vCPUs (AMD EPYC).", "Our DFT code, r²SCAN+U single point (15 atoms, 576 k-points, spin-polarised): 1.7 min on 16 vCPUs (AMD EPYC).", "Together these used 86 vCPU-minutes."]}}